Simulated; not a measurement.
{"formula": "Mn3Ge", "space_group": "Pm-3n", "property": "Bader charges", "method": {"name": "r²SCAN, with Bader's analysis of the density", "program": "our DFT code", "known_error": "In our tests on over 100 crystals, our DFT code's and VASP's mean charges of an element differed by 0.01 e in the median, and by about 0.3 e at most, in perchlorates, where our DFT code's match a calculation with all the electrons."}, "notes": ["Sites are numbered by element in the order of the structure's list, and are given only where an element's atoms differ by 0.05 e or more.", "A range is over the atoms of one site, which the magnetic order or its distortion makes unlike.", "A Bader charge is not an oxidation state: in a salt it's usually smaller, and in an alloy it also counts how the atoms share the space.", "Our own script averages the atoms' charges, and gives any maximum of the density on a bond between two like atoms of a non-metal or metalloid to those atoms.", "Electrons between the atoms, as in an electride, count as an atom's unless the density has a maximum there.", "The remaining notes are on the crystal's structure and ground state.", "A non-collinear magnetic order, of which none was calculated, may be lower.", "r²SCAN can give a metal moments that are too large, or that the real one lacks, and can choose the wrong order.", "r²SCAN's large moments on Mn made several metals' volumes over 5% too large in our tests."], "caution": "The crystal's structure or ground state is in some doubt; see the notes after the results.", "structure": {"cell": {"a": 4.821}, "sites": [["Mn", "6c", 0.25, 0, 0.5], ["Ge", "2a", 0, 0, 0]], "relaxed_in": "r²SCAN", "starting_structure": "a calculated one from the Alexandria database"}, "values": {"mean_charges_e": {"Mn": 0.31, "Ge": -0.94}, "charges_of_unlike_sites_e": {"Ge": {"from": -0.99, "to": -0.9}}, "mean_basin_volumes_Å3": {"Mn": 12.6, "Ge": 18.3}}, "ground_state": {"method": "r²SCAN", "program": "our DFT code", "energy_above_hull_meV_per_atom": 74, "magnetic_order": "antiferromagnetic", "kind_of_order_is_decided_in_this_method": false}, "notes_on_the_results": {"notes": ["The remaining notes are on the crystal's structure and ground state.", "Another structure of this formula, one from our own calculations in space group I4/mmm, lies 68 meV per atom below the crystal.", "Another structure of this formula, one from the Materials Project in space group Pm-3m, lies 53 meV per atom below the crystal.", "The magnetic order is undecided, since the lowest states are too close to rank with confidence.", "In its magnetic order, a distortion strains the crystal by up to 1.8% and shifts atoms by up to 0.05 Å, which is averaged out in the structure that is given."]}, "run_times": {"this_property": ["Our DFT code, r²SCAN single point with Bader charges (16 atoms, 432 k-points, spin-polarised): 47 s on 16 vCPUs (AMD EPYC)."]}}